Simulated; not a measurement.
{"formula": "Ac2TcO6", "space_group": "P2_1/c", "property": "magnetic ground state among collinear orders", "method": {"name": "r²SCAN", "program": "dft", "known_error": "On insulators without a U in our tests, it told rightly whether a magnet has a net moment or is an antiferromagnet in 124 of 135, missed measured ordered moments by 0.4 μB on average, and gave an order to 9 of 22 that really have none."}, "notes": ["The moments are spins alone, and a site's is that within a sphere whose radius is about 0.4 of its atom's shortest bond. That holds only a third to three quarters of a 4d or 5d ion's spin.", "A label such as O1 counts that element's sites, in the structure's order.", "The values with spin–orbit coupling rest on a further run, with no atom moved and the spins started along c. All the others leave it out."], "caution": "Some of these results are doubtful; see the notes after them.", "structure": {"cell": {"a": 5.626, "b": 6.472, "c": 9.233, "beta": 121.74}, "sites": [["Ac", "4e", 0.2818, 0.0921, 0.7492], ["Tc", "2a", 0, 0, 0], ["O", "4e", 0.1169, 0.0459, 0.2346], ["O", "4e", 0.1885, 0.7455, 0.0601], ["O", "4e", 0.3378, 0.1422, 0.0455]], "relaxed_in": "r²SCAN", "starting_structure": "a calculated one from the Alexandria database"}, "values": {"magnetic_order": "ferromagnetic", "kind_of_order_is_decided_in_this_method": false, "net_moment_μB_per_formula_unit": 1.0, "magnetisation_T": 0.082, "site_moments_μB": {"Tc": 0.51, "O1": 0.06, "O3": 0.05}, "with_spin_orbit": {"sizes_of_spin_moments_μB": {"Tc": 0.51}, "net_spin_moment_μB_per_formula_unit": 1.0}, "without_it_on_the_same_k_points": {"sizes_of_spin_moments_μB": {"Tc": 0.51}, "net_spin_moment_μB_per_formula_unit": 1.0}, "list_of_orders": [{"order": "parallel spins", "energy_meV_per_magnetic_atom": 0}, {"order": "spins opposed in all of the Tc–Tc pairs at 5.63 Å, none at 6.01 Å and none at 6.47 Å", "energy_meV_per_magnetic_atom": 0.5}, {"order": "spins opposed in 1/3 of the Tc–Tc pairs at 5.63 Å, half at 6.01 Å and none at 6.47 Å", "energy_meV_per_magnetic_atom": 2.2}, {"order": "spins opposed in 2/3 of the Tc–Tc pairs at 5.63 Å, half at 6.01 Å and none at 6.47 Å", "energy_meV_per_magnetic_atom": 3.8}]}, "ground_state": {"method": "r²SCAN", "program": "dft", "energy_above_hull_meV_per_atom": 39}, "notes_on_the_results": {"notes": ["By their coarse meshes of k-points, the list's energies can be several meV off.", "The magnetic order is undecided, since the lowest states are too close to rank with confidence. One of them has opposed spins and no net moment, and the values are for another.", "This is the lowest state found from nine collinear starts. The list's distances and energies, per Tc, are from rougher runs with fewer k-points, on the structure relaxed from parallel spins. With the full k-points, and relaxed only where that promised a gain, the best other state lies 0.5 meV per Tc higher. The gap depends on the order: in r²SCAN and on the same k-points, another state, with opposed spins and no net moment, has a gap of 0.27 eV. The list leaves out further states, from +3.9 up.", "Without a U, the gap in r²SCAN of a compound with moments on an open d shell can be several times too narrow."]}}